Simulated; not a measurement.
{"material": "amorphous SiO₂/largely crystalline HfO₂ with an oxide layer of 75% Sn and 25% Y", "family": "dipole layers between amorphous silica and largely crystalline hafnia", "design": {"dopant": "Sn", "codopant": "Y", "share": 25}, "added_cations_1e14_per_cm2": {"Sn": 5.44, "Y": 1.81}, "method": "Learned potentials made this structure. NEP89 quenched the two films, and PET-MAD relaxed them, and then, with every mass set to 25 u, melted the middle of the stack at 5000 K, held it at 3200 K for 4.5 ps, cooled it to 1400 K in 9 ps and then to 100 K, and relaxed it. r²SCAN at 500 eV (PAW, Γ point, dipole correction) then relaxed it for up to 12 steps, towards 0.12 eV/Å. Atoms tagged 0 stayed where the potentials put them, and those tagged 2 moved as one body. The undoped stacks' and crystalline oxides' values were calculated beforehand in the DFT code, with the same PAW files. A threshold shift is the vacuum step of a blank, which is the same stack with a layer of HfO₂, less this stack's.", "check_against_measurements": "This method missed its check: for six elements, differences between mean shifts were 0.32 V off, where 0.25 was allowed and predicting no change gives 0.44. That supports a large change's direction, and not its size. The other quantities are unchecked. No measured shift was compared for Sn. Measured with Y alone, in other stacks: −0.14 V for 0.1 nm of its oxide, and −0.22 V for 0.7 nm (Zheng et al., IEEE Transactions on Electron Devices, 2022).", "limits": "There is no silicon channel, gate metal or fixed charge, and the layer was put at the interface by hand. The potentials have no explicit long-range electrostatics. PET-MAD's energies favour large dipoles more than r²SCAN's do, so it probably exaggerates differences between layers. The slab's free faces can set its gap. The melt's height is fixed by an assumed volume for each oxide, which the added thickness mostly repeats.", "note": "This is one small glass. Its step scatters from glass to glass by 0.6 to 1.2 V, depending on the layer, so only the mean of many is a prediction. A state's shares are as the DFT code divides it among the atoms, and another division would give other shares.", "zero_of_the_shifts": "The blank only adds HfO₂ to HfO₂, which should shift nothing, yet its vacuum step lies 0.26 ± 0.05 V from that of the stack with no layer, for an unknown cause. So the zero of these shifts is unsure by about that much, and those from the blank were mostly more negative than the measured ones. This layer's mean shift is negative from the blank and positive from the stack with no layer, so the calculation doesn't show which way it moves a threshold.", "threshold_shift_of_all_cells_V": {"mean": -0.056, "standard_error": 0.067, "cells": 123, "mean_from_the_stack_with_no_layer": 0.187}, "r2SCAN": {"vacuum_step_hafnia_less_silica_eV": -0.572, "slab_gap_eV": 1.794, "highest_filled_state_shares": {"O": 0.95, "Si": 0.0, "Hf": 0.05, "Y": 0.0, "Sn": 0.0}, "lowest_empty_state_shares": {"O": 0.58, "Si": 0.05, "Hf": 0.02, "Y": 0.0, "Sn": 0.36}, "threshold_shift_V": -0.658, "largest_force_left_eV_per_angstrom": 0.067, "dopants": {"Sn": {"effective_coordination_number": 4.44, "oxygen_bond_angstrom": 1.999, "share_of_its_oxygens_on_Si": 0.42, "share_of_its_oxygens_on_Hf": 0.46}, "Y": {"effective_coordination_number": 5.17, "oxygen_bond_angstrom": 2.292, "share_of_its_oxygens_on_Si": 0.4, "share_of_its_oxygens_on_Hf": 0.5}}, "Si_O_Si_bridges": 41, "oxygens_on_one_Si": 14, "O_O_bonds": 0}, "structure_from_the_learned_potentials": {"cell_angstrom": [10.5, 10.5, 29.0], "elements": "O Si O O Si Si O O O O O Si O Si O Si O O Si O O O O Si Si O Si O Si O Si O O O Si Si O O Si O O O Si O Si O Si Si Si O O O Si Si O O O Si O O O O O O O Si O O O O O O O O O Hf Hf O O O O O O O O Hf O O O O O O O Hf O O O O O O Hf Hf O O O O Hf O Hf Hf O O O Hf Hf O O O O Hf O O O Hf O Hf O O O Hf Hf Hf O Hf O Hf O Hf Hf Hf Hf O O Hf O O O O O O Y O Sn O Sn O Sn Sn Sn O O O O Sn O Y O", "tags": "10000011001001100010110110111100101010111001000100110000111000100000101021221112222212211222121221111221111112211112122111212222222222111122111111111111111111111111111", "positions_angstrom": [[8.258, 9.411, 9.473], [5.124, 1.172, 6.079], [5.323, 3.706, 8.417], [8.865, 1.651, 5.782], [7.66, 2.62, 6.301], [10.136, 1.412, 6.752], [10.088, 9.91, 11.308], [3.843, 0.369, 10.332], [8.237, 4.099, 6.049], [4.528, 6.225, 8.423], [9.123, 4.641, 15.442], [8.641, 9.618, 7.909], [7.549, 8.554, 5.058], [4.309, 1.472, 13.983], [1.978, 4.406, 12.082], [0.167, 6.698, 8.443], [8.772, 8.165, 7.207], [3.753, 8.69, 8.884], [2.917, 9.998, 9.294], [9.89, 0.076, 7.631], [0.231, 4.256, 10.028], [7.481, 1.862, 15.05], [0.75, 8.021, 7.647], [0.026, 7.867, 13.663], [0.432, 8.639, 10.811], [2.434, 0.303, 7.943], [7.164, 8.707, 10.456], [7.869, 7.786, 11.582], [1.814, 3.945, 10.5], [3.174, 4.436, 9.772], [5.025, 7.752, 8.468], [9.002, 6.321, 5.239], [6.041, 1.782, 10.149], [10.246, 2.674, 7.781], [9.582, 0.929, 11.683], [6.013, 2.256, 8.614], [0.129, 1.856, 12.545], [3.163, 4.462, 7.02], [0.03, 2.702, 9.436], [6.258, 6.016, 14.859], [6.192, 9.823, 11.15], [3.552, 1.296, 5.699], [1.809, 5.321, 6.718], [3.761, 6.585, 14.125], [9.44, 5.14, 6.267], [1.423, 5.681, 8.271], [2.34, 0.419, 6.333], [5.14, 7.219, 14.763], [8.935, 7.883, 5.599], [7.305, 10.165, 7.185], [1.716, 9.334, 10.145], [8.229, 0.726, 12.488], [4.047, 4.688, 8.412], [1.264, 8.144, 6.098], [5.156, 1.198, 7.717], [0.493, 4.634, 5.997], [6.201, 7.784, 9.556], [5.275, 0.656, 11.031], [9.486, 1.762, 10.241], [9.471, 5.82, 7.745], [0.996, 1.225, 5.927], [10.416, 8.448, 5.194], [6.005, 8.155, 13.665], [2.024, 6.709, 5.851], [6.22, 2.295, 5.589], [6.49, 9.203, 6.136], [7.465, 2.416, 7.905], [5.609, 8.139, 6.992], [10.352, 7.415, 9.868], [2.268, 9.375, 5.811], [1.59, 2.371, 9.971], [5.518, 10.246, 5.402], [4.413, 4.961, 23.892], [0.325, 4.816, 20.294], [6.897, 10.21, 22.125], [8.372, 3.21, 23.512], [1.301, 8.305, 18.265], [5.089, 8.494, 20.361], [2.861, 3.405, 18.179], [1.647, 3.207, 22.126], [4.415, 8.459, 23.889], [6.894, 3.211, 22.129], [9.62, 3.219, 21.924], [4.415, 1.46, 23.89], [0.239, 1.426, 15.689], [5.782, 4.961, 22.419], [4.372, 10.212, 21.932], [1.881, 3.896, 14.911], [10.094, 8.333, 16.828], [1.647, 6.707, 22.128], [1.973, 1.455, 23.94], [9.667, 1.462, 23.878], [0.416, 8.685, 20.017], [0.534, 4.957, 22.411], [4.626, 2.919, 14.638], [7.227, 8.461, 23.94], [1.972, 4.955, 23.941], [0.344, 1.448, 20.263], [3.049, 1.312, 16.8], [5.605, 1.47, 20.366], [1.711, 1.602, 18.431], [0.537, 8.456, 22.409], [4.369, 6.712, 21.934], [4.6, 5.105, 17.506], [3.085, 1.477, 19.882], [8.153, 4.276, 18.883], [6.655, 5.224, 18.026], [2.983, 9.65, 18.583], [4.413, 6.598, 19.81], [0.537, 1.456, 22.408], [7.228, 1.459, 23.939], [8.569, 1.495, 18.996], [0.625, 6.197, 17.586], [9.574, 10.276, 19.747], [4.336, 3.165, 19.832], [1.973, 8.458, 23.94], [5.184, 1.171, 12.598], [6.896, 6.71, 22.13], [1.65, 10.208, 22.123], [9.693, 6.357, 16.199], [2.762, 1.221, 13.647], [5.699, 4.907, 20.056], [9.666, 4.962, 23.885], [9.536, 3.2, 19.752], [9.667, 8.459, 23.88], [8.373, 6.708, 23.513], [4.367, 3.215, 21.934], [9.62, 6.711, 21.924], [7.225, 4.96, 23.942], [3.118, 3.206, 23.518], [8.373, 10.208, 23.51], [5.784, 1.459, 22.418], [9.623, 10.211, 21.924], [3.12, 10.206, 23.516], [2.641, 6.947, 18.899], [4.318, 3.35, 16.658], [0.401, 10.471, 18.042], [1.651, 4.966, 18.872], [3.119, 6.706, 23.518], [5.785, 8.46, 22.418], [4.488, 10.346, 19.832], [5.288, 2.442, 18.109], [5.925, 7.091, 18.496], [3.848, 9.932, 16.64], [2.046, 9.091, 16.294], [0.449, 3.211, 18.302], [4.925, 8.154, 16.069], [0.072, 9.407, 14.111], [6.54, 3.78, 16.512], [7.598, 9.884, 16.181], [7.137, 1.424, 17.354], [3.176, 4.87, 20.206], [7.371, 6.667, 13.153], [8.083, 9.264, 19.028], [0.231, 9.996, 15.996], [9.031, 7.31, 14.134], [2.228, 5.442, 13.755], [1.15, 2.194, 14.143], [7.451, 3.827, 14.729], [0.858, 6.701, 14.52], [7.517, 4.697, 12.92], [7.922, 6.684, 17.096], [0.668, 7.739, 12.187], [6.97, 8.538, 17.57], [5.528, 10.142, 17.956], [7.019, 10.432, 14.034], [4.885, 0.298, 14.982]]}, "structure_after_r2SCAN": {"cell_angstrom": [10.5, 10.5, 29.0], "elements": "O Si O O Si Si O O O O O Si O Si O Si O O Si O O O O Si Si O Si O Si O Si O O O Si Si O O Si O O O Si O Si O Si Si Si O O O Si Si O O O Si O O O O O O O Si O O O O O O O O O Hf Hf O O O O O O O O Hf O O O O O O O Hf O O O O O O Hf Hf O O O O Hf O Hf Hf O O O Hf Hf O O O O Hf O O O Hf O Hf O O O Hf Hf Hf O Hf O Hf O Hf Hf Hf Hf O O Hf O O O O O O Y O Sn O Sn O Sn Sn Sn O O O O Sn O Y O", "tags": "10000011001001100010110110111100101010111001000100110000111000100000101021221112222212211222121221111221111112211112122111212222222222111122111111111111111111111111111", "positions_angstrom": [[8.272, 9.418, 9.466], [5.124, 1.172, 6.079], [5.323, 3.706, 8.417], [8.865, 1.651, 5.782], [7.66, 2.62, 6.301], [10.136, 1.412, 6.752], [10.112, 9.907, 11.268], [3.843, 0.389, 10.271], [8.237, 4.099, 6.049], [4.528, 6.225, 8.423], [9.151, 4.419, 15.169], [8.641, 9.618, 7.909], [7.549, 8.554, 5.058], [4.242, 1.374, 13.804], [1.966, 4.276, 12.058], [0.167, 6.698, 8.443], [8.772, 8.165, 7.207], [3.753, 8.69, 8.884], [2.912, 9.995, 9.279], [9.89, 0.076, 7.631], [0.234, 4.224, 10.015], [7.475, 1.696, 14.868], [0.75, 8.021, 7.647], [-0.021, 7.729, 13.538], [0.44, 8.632, 10.779], [2.434, 0.303, 7.943], [7.182, 8.669, 10.407], [7.901, 7.736, 11.507], [1.813, 3.882, 10.473], [3.169, 4.409, 9.761], [5.025, 7.752, 8.468], [9.002, 6.321, 5.239], [6.086, 1.755, 10.125], [10.246, 2.674, 7.781], [9.542, 0.904, 11.621], [6.013, 2.256, 8.614], [0.015, 1.867, 12.525], [3.163, 4.462, 7.02], [0.022, 2.68, 9.422], [6.181, 5.936, 14.618], [6.159, 9.757, 11.059], [3.552, 1.296, 5.699], [1.809, 5.321, 6.718], [3.726, 6.552, 13.811], [9.44, 5.14, 6.267], [1.423, 5.681, 8.271], [2.34, 0.419, 6.333], [5.091, 7.151, 14.508], [8.935, 7.883, 5.599], [7.305, 10.165, 7.185], [1.727, 9.32, 10.124], [8.148, 0.655, 12.319], [4.047, 4.688, 8.412], [1.264, 8.144, 6.098], [5.156, 1.198, 7.717], [0.493, 4.634, 5.997], [6.235, 7.736, 9.508], [5.289, 0.612, 10.943], [9.468, 1.733, 10.184], [9.471, 5.82, 7.745], [0.996, 1.225, 5.927], [10.416, 8.448, 5.194], [5.97, 8.075, 13.428], [2.024, 6.709, 5.851], [6.22, 2.295, 5.589], [6.49, 9.203, 6.136], [7.465, 2.416, 7.905], [5.609, 8.139, 6.992], [10.319, 7.429, 9.837], [2.268, 9.375, 5.811], [1.58, 2.322, 9.934], [5.518, 10.246, 5.402], [4.333, 4.784, 23.59], [0.224, 4.643, 19.997], [6.818, 10.033, 21.823], [8.292, 3.033, 23.209], [1.224, 8.131, 17.988], [5.007, 8.323, 20.055], [2.764, 3.244, 17.916], [1.568, 3.03, 21.824], [4.335, 8.282, 23.587], [6.815, 3.034, 21.827], [9.54, 3.042, 21.622], [4.336, 1.283, 23.587], [0.211, 1.304, 15.574], [5.703, 4.784, 22.117], [4.293, 10.035, 21.63], [1.938, 3.804, 14.866], [10.007, 8.128, 16.593], [1.568, 6.53, 21.826], [1.893, 1.278, 23.637], [9.588, 1.285, 23.576], [0.344, 8.51, 19.732], [0.454, 4.78, 22.109], [4.548, 2.838, 14.39], [7.147, 8.284, 23.638], [1.892, 4.778, 23.639], [0.274, 1.286, 19.954], [2.963, 1.192, 16.499], [5.521, 1.292, 20.053], [1.596, 1.454, 18.14], [0.457, 8.279, 22.106], [4.289, 6.535, 21.631], [4.472, 5.005, 17.22], [3.001, 1.304, 19.559], [8.063, 4.049, 18.53], [6.554, 5.05, 17.747], [2.904, 9.477, 18.284], [4.328, 6.43, 19.517], [0.458, 1.279, 22.106], [7.148, 1.282, 23.637], [8.492, 1.299, 18.737], [0.569, 6.022, 17.325], [9.483, 10.092, 19.492], [4.239, 2.988, 19.55], [1.893, 8.281, 23.637], [5.18, 1.111, 12.48], [6.817, 6.533, 21.827], [1.57, 10.031, 21.821], [9.612, 6.158, 15.994], [2.695, 1.128, 13.434], [5.617, 4.735, 19.739], [9.586, 4.785, 23.583], [9.452, 3.027, 19.459], [9.588, 8.282, 23.578], [8.294, 6.531, 23.21], [4.288, 3.038, 21.632], [9.54, 6.534, 21.622], [7.146, 4.783, 23.64], [3.038, 3.029, 23.216], [8.294, 10.032, 23.207], [5.705, 1.282, 22.116], [9.543, 10.034, 21.622], [3.04, 10.029, 23.213], [2.556, 6.787, 18.639], [4.191, 3.254, 16.388], [0.299, 10.291, 17.796], [1.578, 4.806, 18.61], [3.04, 6.529, 23.216], [5.706, 8.284, 22.115], [4.402, 10.171, 19.546], [5.216, 2.364, 17.817], [5.844, 6.93, 18.211], [3.72, 9.805, 16.372], [1.914, 9.004, 15.994], [0.35, 3.056, 18.005], [4.847, 8.062, 15.815], [-0.133, 9.278, 13.94], [6.442, 3.679, 16.186], [7.603, 9.723, 15.954], [7.04, 1.296, 17.136], [3.097, 4.703, 19.938], [7.324, 6.53, 12.983], [8.012, 9.049, 18.781], [0.024, 9.857, 15.809], [9.01, 7.078, 13.949], [2.226, 5.351, 13.682], [1.14, 2.12, 14.074], [7.466, 3.636, 14.484], [0.834, 6.588, 14.405], [7.486, 4.572, 12.713], [7.827, 6.504, 16.824], [0.711, 7.682, 12.103], [6.885, 8.385, 17.32], [5.46, 10.009, 17.676], [6.958, 10.294, 13.848], [4.829, 0.197, 14.783]]}, "run_times": ["melt and quench of 2 cells with the learned potential PET-MAD, 64 runs (167 atoms): 2,192 to 5,399 s each on 4 vCPUs (AMD EPYC, Intel Xeon).", "r²SCAN relaxation, 127 runs (167 atoms): 117 to 1,279 s each on 16 vCPUs (AMD EPYC, Intel Xeon).", "HSE06 single point, 4 runs (167 atoms): 496 to 995 s each on 16 vCPUs (AMD EPYC, Intel Xeon)."]}